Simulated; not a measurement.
{"formula": "Y3Cu4B4C3", "space_group": "I4/mmm", "property": "plasma frequency and Fermi velocity", "method": {"name": "r²SCAN", "program": "The DFT code and BoltzTraP2 26.3.1", "known_error": "In our tests on 28 metals, its plasma frequencies missed the measured ones by 13% in the median and were mostly too high, most of all in the magnets Fe and FeSn, at 1.7 and 2.6 times the measured."}, "notes": ["BoltzTraP2 interpolated the bands from 335 irreducible k-points. The sums over the Fermi surface are at 300 K, without spin–orbit coupling. The plasma frequency is Drude's, unscreened. All electrons are taken to have one mean free path λ, which isn't calculated. Correlations that make electrons heavier are left out."], "values": {"plasma_frequency_eV": 4.14, "rms_fermi_velocity_1e5_m_per_s": 5.68, "resistivity_times_mean_free_path_1e-16_ohm_m2": 17.2, "lowest_plasma_frequency_eV": 2.6, "highest_plasma_frequency_eV": 4.73, "resistivity_times_mean_free_path_along_best_axis_1e-16_ohm_m2": 13.4, "resistivity_times_mean_free_path_along_worst_axis_1e-16_ohm_m2": 39.1}, "structure": {"cell": {"a": 3.557, "c": 26.771}, "sites": [["Y", "2a", 0, 0, 0], ["Y", "4e", 0, 0, 0.2978], ["Cu", "8g", 0, 0.5, 0.1015], ["B", "4e", 0, 0, 0.1529], ["B", "4e", 0, 0, 0.4455], ["C", "2b", 0, 0, 0.5], ["C", "4e", 0, 0, 0.207]], "relaxed_in": "r²SCAN", "starting_structure": "a calculated one from the Open Quantum Materials Database"}, "ground_state": {"method": "r²SCAN", "program": "dft", "energy_above_hull_meV_per_atom": 47, "magnetic_order": "none"}, "notes_on_the_results": {"notes": ["The plasma frequency is 4.73 eV in the ab plane and 2.60 along c, with a root mean square of 4.14. On their own k-mesh, these sums have 0.25 states per eV and atom at the Fermi level.", "The resistivity times λ is 13.4 × 10⁻¹⁶ Ω m² in the ab plane and 39.1 along c, with a harmonic mean of 17.2."]}, "run_times": {"this_property": ["r²SCAN single point with band energies (14 atoms, 256 k-points, bands at 63 k-points): 21 s on 4 vCPUs (Intel Xeon).", "r²SCAN single point with band energies, 4 runs (14 atoms, 256 k-points): from 7 s (bands at 132 k-points) to 14 s (bands at 320 k-points) on 16 vCPUs (AMD EPYC), summing to 40 s.", "BoltzTraP2, band interpolation and Boltzmann transport, 3 runs (14 atoms, 4 bands): from 4 s (63 irreducible k-points) to 4 s (335 irreducible k-points) on 4 vCPUs (AMD EPYC), summing to 12 s.", "Together these used 13 vCPU-minutes."]}}